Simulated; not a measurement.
{"formula": "Ti3Ir", "space_group": "Pm-3n", "property": "orbital make-up of the electronic states", "method": {"name": "r²SCAN, with Löwdin's projections of the states", "program": "our DFT code", "known_error": "In our tests on 61 crystals, our DFT code and VASP agreed within 0.05 eV on a centre and 1 point on a share nine times in ten, but another choice of orbitals often changes a share by 10 to 60% of itself, and typically moves a centre by 0.1 eV, or by 0.3 for an early metal's d and 0.7 for a metal's p."}, "notes": ["Our DFT code projects the states on free atoms' orbitals, made orthogonal by Löwdin's method, and our own script averages over energy, so counts and shares are approximate.", "A shell's centre is the mean energy of the middle 80% of its filled states, over all its element's atoms, and its marks are the means around their 10% and 90% points. Its count includes its share of the bonds, so a formally empty shell has one too.", "Energies are from the Fermi level, and states are counted down to −12 eV, or −17 for Ti 3d. A shell may have gaps between its marks, so its centre is a mean and needn't be a level. Weight in a distant band can pull a mark far out, and the centre too.", "Densities of states are of both spins, and are converged to about 5%, except beside narrow peaks and in dips. Those at the Fermi level are averaged over about 0.1 eV, so beside a steep edge they take in its tail.", "The rest of the states lies in shells that aren't named, such as most elements' outer s, or in no orbital, as between the atoms. Most metals' empty p shells aren't projected on, so their neighbours' counts and shares take in part of that weight.", "These states are calculated without spin–orbit coupling, which would split Ir 5d."], "caution": "The crystal's structure or ground state is in some doubt; see the notes after the results.", "structure": {"cell": {"a": 5.004}, "sites": [["Ti", "6c", 0.25, 0, 0.5], ["Ir", "2a", 0, 0, 0]], "relaxed_in": "r²SCAN", "starting_structure": "a measured one from the Crystallography Open Database"}, "values": {"filled_shells": {"Ti 3d": {"electrons_per_atom": 2.9, "centre_eV": -1.42, "lower_mark_eV": -3.8, "upper_mark_eV": -0.2}, "Ir 5d": {"electrons_per_atom": 7.9, "centre_eV": -3.12, "lower_mark_eV": -3.9, "upper_mark_eV": -1.7}}, "states_at_the_fermi_level_per_eV_per_atom": 0.94, "mean_states_per_eV_per_atom_in_ranges_from_the_fermi_level": {"−1.5 to 0 eV": 1.19, "−0.3 to 0 eV": 1.32, "0 to 0.3 eV": 0.77, "0 to 1.5 eV": 0.89}, "shares_at_the_fermi_level_percent": {"Ti 3d": 77, "Ir 5d": 7, "the rest": 16}, "states_at_the_fermi_level_per_eV_per_atom_of_its_element": {"Ti 3d": 0.97, "Ir 5d": 0.27}}, "ground_state": {"method": "r²SCAN", "program": "our DFT code", "energy_above_hull_meV_per_atom": 0, "magnetic_order": "ferrimagnetic", "kind_of_order_is_decided_in_this_method": false}, "notes_on_the_results": {"notes": ["Within 1.5 eV of the Fermi level the density of states, per eV and atom and averaged over about 0.1 eV, is highest (2.05) at −0.60 eV. It stays above half of that from −0.97 to −0.03 eV. Within 1.5 eV of the Fermi level it is lowest (0.25) at −1.35 eV.", "The remaining notes are on the crystal's structure and ground state.", "The magnetic order is undecided, since the lowest states are too close to rank with confidence. DFT often gives a metal weak moments that the real one lacks, so this one's may not be real."]}, "run_times": {"this_property": ["Our DFT code, r²SCAN single point with density of states (8 atoms, 7×7×7 k-mesh, 13×13×13 k-mesh for the density of states, spin-polarised): 42 s on 16 vCPUs (AMD EPYC)."]}}